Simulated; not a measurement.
{"formula": "La3AlTiS7", "space_group": "P6_3", "property": "Bader charges", "method": {"name": "r²SCAN, with Bader's analysis of the density", "program": "our DFT code", "known_error": "In our tests on over 100 crystals, our DFT code's and VASP's mean charges of an element differed by 0.01 e in the median, and by about 0.3 e at most, in perchlorates, where our DFT code's match a calculation with all the electrons."}, "notes": ["Sites are numbered by element in the order of the structure's list, and are given only where an element's atoms differ by 0.05 e or more.", "A Bader charge is not an oxidation state: in a salt it's usually smaller, and in an alloy it also counts how the atoms share the space.", "Our own script averages the atoms' charges, and gives any maximum of the density on a bond between two like atoms of a non-metal or metalloid to those atoms.", "The remaining notes are on the crystal's structure and ground state.", "r²SCAN can choose the wrong magnetic order, or give one to a crystal that really has none."], "caution": "The crystal's structure or ground state is in some doubt; see the notes after the results.", "structure": {"cell": {"a": 10.114, "c": 6.291}, "sites": [["La", "6c", 0.1485, 0.3773, 0], ["Al", "2b", "1/3", "2/3", 0.424], ["Ti", "2a", 0, 0, 0.324], ["S", "2b", "1/3", "2/3", 0.7793], ["S", "6c", 0.0921, 0.2277, 0.5767], ["S", "6c", 0.0994, 0.5765, 0.2812]], "relaxed_in": "r²SCAN", "starting_structure": "a calculated one from the Materials Project"}, "values": {"mean_charges_e": {"La": 1.93, "Al": 2.35, "Ti": 1.46, "S": -1.37}, "charges_of_unlike_sites_e": {"S1": -1.42, "S2": -1.33, "S3": -1.4}, "mean_basin_volumes_Å3": {"La": 21.0, "Al": 5.0, "Ti": 10.6, "S": 28.6}}, "ground_state": {"method": "r²SCAN", "program": "our DFT code", "energy_above_hull_meV_per_atom": 0, "magnetic_order": "ferromagnetic", "kind_of_order_is_decided_in_this_method": false}, "notes_on_the_results": {"notes": ["The remaining notes are on the crystal's structure and ground state.", "The crystal's relaxation moved far from the starting structure.", "The magnetic order is undecided, since the lowest states are too close to rank with confidence.", "A distortion to a lower symmetry strains the crystal by up to 0.5% and shifts atoms by up to 0.05 Å, which is averaged out in the structure that is given.", "Calculated moments can open a gap as narrow as this crystal's in one that is really a metal, as r²SCAN's do in TaSe₂, though a real gap may also be wider."]}, "run_times": {"this_property": ["Our DFT code, r²SCAN single point with Bader charges (24 atoms, 80 k-points, spin-polarised): 86 s on 16 vCPUs (AMD EPYC)."]}}